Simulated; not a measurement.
{"formula": "CsKYb2Bi2", "space_group": "P4mm", "property": "a calculation that gave no result", "of": {"calculation": "an absorption spectrum with spin–orbit coupling", "settings": {"gap": "HSE06", "wavelength": 589, "thickness": 500}}, "method": {"name": "an absorption spectrum with spin–orbit coupling, for the crystal as relaxed in r²SCAN+rVV10", "program": "dft"}, "notes": ["The remaining notes are on the crystal's structure and ground state.", "r²SCAN binds trivalent Yb too weakly, by about 0.6 eV for each Yb atom beyond its usual error, and divalent YbCl₂ by 0.4, in our tests against measurement. It also puts Yb's filled 4f levels too high, which narrows the gap of a compound of divalent Yb or closes it.", "The ground state's two gaps alone don't show whether spin–orbit coupling has inverted the bands.", "Without spin–orbit coupling, the gap in r²SCAN+rVV10 of a compound of Pb, Bi or Po can be far wider than the real one, as it is in PbTe and Bi₂Te₃.", "With spin–orbit coupling a gap in r²SCAN+rVV10 is usually too narrow, unless the bands are inverted, so it needn't be nearer the real one than the gap without."], "structure": {"cell": {"a": 5.351, "c": 8.733}, "sites": [["Cs", "1a", 0, 0, 0], ["K", "1b", 0.5, 0.5, 0.2741], ["Yb", "2c", 0.5, 0, 0.6326], ["Bi", "1a", 0, 0, 0.4342], ["Bi", "1b", 0.5, 0.5, 0.8343]], "relaxed_in": "r²SCAN+rVV10", "starting_structure": "a calculated one from the Open Quantum Materials Database"}, "ground_state": {"method": "r²SCAN+rVV10", "program": "dft", "energy_above_hull_meV_per_atom": 13, "magnetic_order": "none"}, "notes_on_the_results": {"notes": ["With spin–orbit coupling r²SCAN's bands have no gap, against 0.12 eV without it, and a metal's spectrum with the coupling hasn't been set up here."]}, "run_times": {"this_calculation": ["r²SCAN single point, 2 runs (6 atoms): 7 s (36 k-points) and 14 s (150 k-points) on 4 vCPUs (AMD EPYC).", "r²SCAN single point with band energies, 2 runs (6 atoms, 96 k-points): 13 s (bands at 25 k-points) and 27 s (bands at 71 k-points) on 4 vCPUs (AMD EPYC).", "r²SCAN+SOC single point with band energies (6 atoms, 75 k-points, with a search for the band edges over many further k-points): 17 s on 16 vCPUs (Intel Xeon).", "Together these used 8.6 vCPU-minutes."]}}